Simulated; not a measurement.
{"formula": "KVO(PO4)", "space_group": "P2_12_12_1", "property": "relaxed structure and formation energy", "method": {"name": "r²SCAN+U (U = 1 eV on V)", "program": "dft", "known_error": "On oxides and halides with a U in our tests, it missed measured formation enthalpies by 0.03 eV per atom and volumes by 1% on average. Its competing phases and elements may have used any of our builds. Put on one zero, their energies agreed within 0.13 meV per atom in nine of ten, but about one magnetic run in fifty ended in another state."}, "notes": ["A learned potential took the relaxation's first steps, and DFT finished it. No distortion of lower symmetry was looked for, except any that an order of spins or orbitals brings, so the crystal may be unstable against one.", "The hull is built from a list of measured and predicted phases of these elements, in the same method. Most of those were relaxed by a learned potential and then loosely by DFT, which in a few left the potential's cell as it was.", "The energies of the metals with a U, and of O₂, F₂ and Cl₂, each have a shift that is fitted to measured formation enthalpies.", "A label such as O1 counts that element's sites, in the structure's order.", "The formation energy is relative to bcc K, V's fitted energy, black P (measured enthalpies usually start from red P or else from white P, which lies higher) and O₂'s fitted energy.", "In our tests on six oxides and oxyhalides of Ti or V with one d electron, the gap in r²SCAN with a U was 0.1 to 0.7 eV too narrow in three, but about 0.8 too wide in the three whose measured gaps are only 0.1 to 0.2 eV.", "r²SCAN+U can choose the wrong magnetic order, or give one to a crystal that really has none.", "A U can give moments to a compound with one d electron that really has none, as it does the metal SrVO₃, and VO₂, whose ions really pair."], "caution": "Some of these results are doubtful; see the notes after them.", "values": {"formation_energy_eV_per_atom": -2.563, "energy_above_hull_meV_per_atom": 26, "band_gap_eV": 2.77, "gap_is_direct": true, "least_direct_gap_eV": 2.77, "density_g_per_cm3": 2.85, "volume_Å3_per_atom": 14.66, "magnetic_order": "ferromagnetic", "kind_of_order_is_decided_in_this_method": false, "net_moment_μB_per_formula_unit": 1.0, "dimensions_of_bonding": 3, "is_polar": false, "nearest_neighbours_Å": {"P–O": 1.52, "V–O": 1.59, "K–O": 2.69}, "neighbours": {"K": "9 O at 2.69 to 3.28 Å [1 more O at 3.74 Å]", "V": "5 O (1 at 1.59 and 4 at 1.96 to 2.02 Å)", "P": "4 O (1 at 1.52, 1 at 1.54 and 2 at 1.55 Å)", "O1": "1 P at 1.55 Å, 1 V at 1.99 Å (P–O–V 94°) and 1 K at 2.69 Å", "O2 and O5": "1 P at 1.52 to 1.55 Å, 1 V at 1.99 to 2.02 Å (P–O–V 93 to 141°) and 2 K at 2.73 to 3.04 Å", "O3": "1 V at 1.59 Å and 2 K at 2.76 and 3.02 Å", "O4": "1 P at 1.54 Å, 1 V at 1.96 Å (P–O–V 132°) and 2 K at 2.82 and 3.28 Å"}, "shortest_distances_of_other_pairs_Å": {"K–P": 3.5, "K–V": 3.65}, "lowest_mixture_of_other_formulas": [{"formula": "KVP2O7", "space_group": "P2_1/c", "share_of_atoms": 0.458, "formation_energy_eV_per_atom": -2.606, "structure_is_from": "the Materials Project"}, {"formula": "K2V3O8", "space_group": "P4bm", "share_of_atoms": 0.271, "formation_energy_eV_per_atom": -2.456, "structure_is_from": "the Materials Project"}, {"formula": "K2VO(P2O7)", "space_group": "P4bm", "share_of_atoms": 0.271, "formation_energy_eV_per_atom": -2.568, "structure_is_from": "the Materials Project"}], "energy_above_that_mixture_meV_per_atom": -8}, "measured": ["Measured on KVPO5 (Pna21): volume 13.35 Å³/atom (diffraction)."], "structure": {"cell": {"a": 7.327, "b": 7.65, "c": 8.369}, "sites": [["K", "4a", 0.1163, 0.0366, 0.2399], ["V", "4a", 0.1165, 0.4452, 0.8842], ["P", "4a", 0.1226, 0.3122, 0.5956], ["O", "4a", 0.0305, 0.9119, 0.814], ["O", "4a", 0.0673, 0.1249, 0.5564], ["O", "4a", 0.0836, 0.3075, 0.0243], ["O", "4a", 0.1775, 0.402, 0.4388], ["O", "4a", 0.2233, 0.6773, 0.2226]], "relaxed_in": "r²SCAN+U (U = 1 eV on V)", "before_relaxation": {"source": "a calculated one from the Materials Project", "space_group": "P2_12_12_1", "cell": {"a": 7.472, "b": 7.754, "c": 8.543}, "sites": [["K", "4a", 0.1171, 0.0388, 0.2409], ["V", "4a", 0.117, 0.4479, 0.8819], ["P", "4a", 0.1232, 0.3133, 0.5963], ["O", "4a", 0.0284, 0.9134, 0.8151], ["O", "4a", 0.0681, 0.1266, 0.5587], ["O", "4a", 0.0836, 0.3065, 0.0212], ["O", "4a", 0.1775, 0.4009, 0.4405], ["O", "4a", 0.2239, 0.6752, 0.2216]]}}, "notes_on_the_results": {"notes": ["The lowest orders that were compared lie within 1 meV per magnetic atom of each other, so in this method the crystal would order only below about 10 K, if at all, unless other pairs of spins couple more strongly.", "Through its 5 O, V shares an edge with 1 P, and corners with 2 P. Through its 4 O, P shares an edge with 1 V, and corners with 2 V. That count leaves out K.", "The crystal lies 26 meV per atom above another structure of this formula, a measured one (COD 1001464) in space group Pna2_1. That structure has a formation energy of −2.589 eV per atom and 13.3 Å³ per atom, and is listed with 64 atoms in its primitive cell. On its own mesh of k-points, that structure's gap is 1.3 eV in r²SCAN+U (a full calculation may find another magnetic order, and a gap that differs by about 1 eV).", "The magnetic order is undecided, since the lowest states are too close to rank with confidence.", "The gap depends on the order: in r²SCAN+U and on the same k-points, another state, with opposed spins and no net moment, has a gap that is 0.08 eV wider.", "Occupations of the d shells' natural orbitals, out of 1 for each spin, with U = 1 eV on V: V, majority 0.99, 0.37, 0.31, 0.30, 0.22 and minority 0.31, 0.25, 0.24, 0.21, 0.07.", "The electrons with a U may settle in several states, and this is the lowest that a search found in this cell.", "The band gap is direct, at Γ. Both edges of the gap belong to the majority spin."]}, "run_times": {"relaxation_and_ground_state": ["The learned potential PET-OMat, first guess at the structure, which DFT may not use (32 atoms): 9 s on 4 vCPUs (Intel Xeon).", "r²SCAN+U single point, 20 runs (spin-polarised): from 16 s (32 atoms, 3×3×3 k-mesh) to 1.8 min (64 atoms, 48 k-points) on 16 vCPUs, summing to 11 min.", "r²SCAN+U single point, 3 runs (32 atoms, 24 k-points, light settings): from 21 s to 41 s (spin-polarised) on 4 vCPUs (AMD EPYC), summing to 1.7 min.", "r²SCAN+U search for the lowest filling of the orbitals, 2 runs (32 atoms, 8 k-points, spin-polarised, light settings): 28 to 29 s each on 4 vCPUs (AMD EPYC).", "r²SCAN+U relaxation (32 atoms, 3×3×3 k-mesh, spin-polarised, 6 steps): 45 s on 16 vCPUs (AMD EPYC).", "r²SCAN+U single point with band energies, 2 runs (32 atoms, 96 k-points, spin-polarised): 41 s (bands at 12 k-points) and 78 s (bands at 54 k-points) on 16 vCPUs (AMD EPYC).", "Together these used 3.7 vCPU-hours."]}}